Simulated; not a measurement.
{"material": "amorphous SiO₂/largely crystalline HfO₂ with an oxide layer of 75% Ge and 25% Ti", "family": "dipole layers between amorphous silica and largely crystalline hafnia", "design": {"dopant": "Ge", "codopant": "Ti", "share": 25}, "added_cations_1e14_per_cm2": {"Ge": 5.44, "Ti": 1.81}, "method": "Learned potentials made this structure. NEP89 quenched the two films, and PET-MAD relaxed them, and then, with every mass set to 25 u, melted the middle of the stack at 5000 K, held it at 3200 K for 4.5 ps, cooled it to 1400 K in 9 ps and then to 100 K, and relaxed it. r²SCAN at 500 eV (PAW, Γ point, dipole correction) then relaxed it for up to 12 steps, towards 0.12 eV/Å. Atoms tagged 0 stayed where the potentials put them, and those tagged 2 moved as one body. The undoped stacks' and crystalline oxides' values were calculated beforehand in the DFT code, with the same PAW files. A threshold shift is the vacuum step of a blank, which is the same stack with a layer of HfO₂, less this stack's.", "check_against_measurements": "This method missed its check: for six elements, differences between mean shifts were 0.32 V off, where 0.25 was allowed and predicting no change gives 0.44. That supports a large change's direction, and not its size. The other quantities are unchecked. No measured shift was compared for Ge. Measured with Ti alone, in other stacks: about +0.25 V for 1 nm of its oxide (Maeng et al., Applied Physics Letters 96, 082905, 2010).", "limits": "There is no silicon channel, gate metal or fixed charge, and the layer was put at the interface by hand. The potentials have no explicit long-range electrostatics. PET-MAD's energies favour large dipoles more than r²SCAN's do, so it probably exaggerates differences between layers. The slab's free faces can set its gap. The melt's height is fixed by an assumed volume for each oxide, which the added thickness mostly repeats.", "note": "This is one small glass. Its step scatters from glass to glass by 0.6 to 1.2 V, depending on the layer, so only the mean of many is a prediction. A state's shares are as the DFT code divides it among the atoms, and another division would give other shares.", "zero_of_the_shifts": "The blank only adds HfO₂ to HfO₂, which should shift nothing, yet its vacuum step lies 0.26 ± 0.05 V from that of the stack with no layer, for an unknown cause. So the zero of these shifts is unsure by about that much, and those from the blank were mostly more negative than the measured ones. This layer's mean shift is negative from the blank and positive from the stack with no layer, so the calculation doesn't show which way it moves a threshold.", "threshold_shift_of_all_cells_V": {"mean": -0.03, "standard_error": 0.064, "cells": 124, "mean_from_the_stack_with_no_layer": 0.237}, "r2SCAN": {"vacuum_step_hafnia_less_silica_eV": -0.501, "slab_gap_eV": 3.113, "highest_filled_state_shares": {"O": 0.96, "Si": 0.0, "Hf": 0.04, "Ge": 0.0, "Ti": 0.0}, "lowest_empty_state_shares": {"O": 0.22, "Si": 0.01, "Hf": 0.01, "Ge": 0.02, "Ti": 0.75}, "threshold_shift_V": -1.36, "largest_force_left_eV_per_angstrom": 0.096, "dopants": {"Ge": {"effective_coordination_number": 3.96, "oxygen_bond_angstrom": 1.747, "share_of_its_oxygens_on_Si": 0.57, "share_of_its_oxygens_on_Hf": 0.24}, "Ti": {"effective_coordination_number": 4.04, "oxygen_bond_angstrom": 1.854, "share_of_its_oxygens_on_Si": 0.33, "share_of_its_oxygens_on_Hf": 0.44}}, "Si_O_Si_bridges": 39, "oxygens_on_one_Si": 18, "O_O_bonds": 0}, "structure_from_the_learned_potentials": {"cell_angstrom": [10.5, 10.5, 29.0], "elements": "O O O O Si O Si O O O O O Si O O Si Si Si O Si Si O O O Si O Si O O Si O O O Si O O O O O Si Si O O Si O O O O O Si Si O O O O O O Si Si O Si O O O Si Si O O Si O O Si O Hf Hf O O O O O O O O O O O O Hf O O Hf Hf O O O Hf Hf O O Hf O Hf Hf O Hf Hf Hf Hf O O Hf O Hf O O O O O O O O O O Hf O O O O Hf Hf Hf Hf O O O O Hf O Hf O O Hf O O O O O Ge O O Ge Ge O O Ge O Ti O O Ge O O O Ge O Ti O O", "tags": "010011110010000101000110111100010010000011101100100010111111000110101101212112222211122112221222111211121121112222121111211121222112122222212111111111111111111111111111", "positions_angstrom": [[7.958, 3.794, 7.617], [6.033, 8.169, 9.898], [5.118, 6.359, 5.317], [9.864, 5.05, 6.066], [2.901, 9.704, 9.518], [0.409, 3.064, 9.407], [2.548, 4.682, 11.065], [7.36, 8.355, 11.912], [9.252, 0.925, 7.768], [0.346, 1.408, 5.635], [6.601, 5.686, 11.369], [6.62, 9.999, 7.631], [1.799, 3.466, 8.579], [5.679, 4.941, 7.406], [5.818, 0.955, 5.458], [0.491, 8.389, 12.047], [1.825, 1.175, 6.313], [6.983, 7.191, 10.826], [1.164, 7.209, 6.524], [4.845, 2.131, 6.009], [5.746, 4.946, 5.773], [6.479, 3.65, 9.709], [8.394, 0.084, 12.659], [1.703, 10.051, 6.318], [10.412, 3.58, 10.854], [3.101, 8.748, 10.775], [6.238, 5.114, 14.955], [7.493, 6.075, 15.156], [5.318, 7.782, 7.646], [0.31, 5.913, 7.098], [3.46, 8.271, 5.972], [4.602, 2.464, 14.103], [8.858, 8.914, 8.797], [5.643, 9.071, 8.58], [2.212, 0.588, 10.029], [2.117, 8.838, 8.397], [7.311, 4.863, 5.308], [4.976, 3.59, 5.257], [1.847, 2.175, 7.601], [2.095, 8.552, 6.799], [9.494, 7.552, 9.372], [10.19, 9.48, 17.572], [7.454, 0.081, 10.143], [9.296, 1.217, 6.139], [9.827, 8.196, 13.14], [2.918, 3.851, 9.685], [4.357, 10.012, 8.898], [9.771, 6.56, 8.123], [8.313, 6.742, 10.065], [6.4, 3.652, 8.09], [5.002, 7.804, 6.046], [8.697, 2.614, 5.563], [0.108, 7.915, 10.521], [8.28, 0.032, 5.589], [8.858, 4.026, 10.958], [6.804, 0.867, 14.938], [3.028, 3.875, 12.372], [8.802, 0.011, 9.088], [7.24, 9.982, 11.672], [1.753, 7.504, 12.571], [6.719, 10.214, 5.994], [3.318, 1.574, 5.735], [5.481, 2.404, 7.519], [7.83, 8.098, 19.387], [0.147, 0.065, 16.43], [8.514, 4.124, 6.12], [9.951, 0.385, 10.103], [6.064, 8.851, 5.369], [7.208, 4.148, 11.09], [6.833, 3.136, 12.317], [1.253, 4.799, 7.83], [3.166, 7.509, 11.776], [6.341, 2.464, 21.92], [6.268, 9.551, 19.33], [7.806, 2.461, 23.312], [0.141, 6.221, 17.781], [5.179, 4.985, 16.197], [1.088, 5.964, 21.923], [1.088, 9.468, 21.919], [1.091, 2.467, 21.929], [9.064, 9.477, 21.722], [3.852, 7.718, 23.678], [10.341, 7.682, 20.179], [1.611, 9.841, 16.02], [0.432, 4.2, 20.098], [6.658, 4.209, 23.742], [3.815, 9.478, 21.723], [3.331, 4.902, 17.265], [2.993, 6.976, 16.763], [3.85, 4.216, 23.689], [5.228, 7.712, 22.213], [7.81, 5.961, 23.311], [1.616, 3.759, 17.559], [1.413, 7.717, 23.732], [9.066, 2.465, 21.73], [5.222, 0.714, 22.212], [4.2, 1.295, 18.376], [9.79, 0.114, 15.07], [7.783, 8.79, 14.895], [10.472, 0.717, 22.214], [5.292, 6.026, 18.392], [0.942, 6.067, 19.584], [3.792, 7.622, 18.651], [6.663, 7.712, 23.738], [0.918, 3.21, 15.812], [1.118, 7.808, 16.912], [7.81, 9.466, 23.308], [0.616, 2.383, 19.12], [5.391, 7.768, 20.091], [0.027, 0.64, 20.059], [2.56, 5.964, 23.308], [6.338, 9.463, 21.923], [2.559, 2.465, 23.317], [9.098, 4.216, 23.686], [2.665, 4.332, 15.23], [1.406, 0.714, 23.741], [6.56, 2.134, 18.049], [5.439, 0.829, 20.041], [1.863, 8.079, 18.796], [4.368, 9.534, 18.424], [9.097, 0.713, 23.687], [2.826, 5.712, 19.082], [2.446, 1.523, 19.041], [6.907, 6.284, 19.559], [6.655, 0.714, 23.738], [9.129, 2.708, 18.853], [3.848, 0.717, 23.685], [1.41, 4.218, 23.743], [10.475, 7.717, 22.21], [7.575, 2.205, 19.82], [9.5, 9.43, 19.58], [10.474, 4.214, 22.218], [1.703, 1.774, 14.684], [9.065, 5.967, 21.726], [9.102, 7.718, 23.679], [3.818, 5.962, 21.726], [2.559, 9.469, 23.307], [3.815, 2.469, 21.731], [5.222, 4.21, 22.217], [6.798, 9.73, 17.405], [6.339, 5.96, 21.926], [6.299, 4.038, 17.716], [4.357, 3.398, 18.085], [6.671, 4.192, 19.81], [9.87, 4.418, 15.617], [7.924, 0.21, 19.712], [6.901, 3.592, 15.154], [0.791, 0.793, 11.066], [3.266, 10.301, 13.642], [0.92, 4.834, 11.194], [6.626, 9.8, 15.722], [4.74, 9.393, 13.415], [5.148, 9.096, 15.089], [0.298, 1.57, 17.021], [2.801, 0.515, 15.166], [5.158, 5.17, 13.725], [9.083, 5.928, 16.254], [10.104, 7.296, 15.669], [0.376, 2.314, 11.832], [9.014, 9.513, 13.934], [3.309, 6.104, 11.002], [5.779, 10.386, 12.349], [0.861, 9.973, 12.195], [3.813, 4.017, 13.897], [7.862, 5.525, 17.825], [6.402, 2.306, 13.942], [4.433, 7.81, 12.738], [3.883, 0.973, 16.414]]}, "structure_after_r2SCAN": {"cell_angstrom": [10.5, 10.5, 29.0], "elements": "O O O O Si O Si O O O O O Si O O Si Si Si O Si Si O O O Si O Si O O Si O O O Si O O O O O Si Si O O Si O O O O O Si Si O O O O O O Si Si O Si O O O Si Si O O Si O O Si O Hf Hf O O O O O O O O O O O O Hf O O Hf Hf O O O Hf Hf O O Hf O Hf Hf O Hf Hf Hf Hf O O Hf O Hf O O O O O O O O O O Hf O O O O Hf Hf Hf Hf O O O O Hf O Hf O O Hf O O O O O Ge O O Ge Ge O O Ge O Ti O O Ge O O O Ge O Ti O O", "tags": "010011110010000101000110111100010010000011101100100010111111000110101101212112222211122112221222111211121121112222121111211121222112122222212111111111111111111111111111", "positions_angstrom": [[7.958, 3.794, 7.617], [6.063, 8.175, 9.887], [5.118, 6.359, 5.317], [9.864, 5.05, 6.066], [2.905, 9.707, 9.519], [0.43, 3.059, 9.419], [2.602, 4.679, 11.048], [7.375, 8.366, 11.911], [9.252, 0.925, 7.768], [0.346, 1.408, 5.635], [6.626, 5.692, 11.337], [6.62, 9.999, 7.631], [1.799, 3.466, 8.579], [5.679, 4.941, 7.406], [5.818, 0.955, 5.458], [0.538, 8.38, 12.023], [1.825, 1.175, 6.313], [7.01, 7.204, 10.826], [1.164, 7.209, 6.524], [4.845, 2.131, 6.009], [5.746, 4.946, 5.773], [6.496, 3.653, 9.701], [8.464, 0.081, 12.642], [1.703, 10.051, 6.318], [10.441, 3.582, 10.867], [3.121, 8.748, 10.766], [6.356, 5.168, 14.865], [7.633, 6.107, 15.014], [5.318, 7.782, 7.646], [0.31, 5.913, 7.098], [3.46, 8.271, 5.972], [4.706, 2.492, 14.08], [8.858, 8.914, 8.797], [5.643, 9.071, 8.58], [2.226, 0.595, 10.022], [2.117, 8.838, 8.397], [7.311, 4.863, 5.308], [4.976, 3.59, 5.257], [1.847, 2.175, 7.601], [2.095, 8.552, 6.799], [9.523, 7.563, 9.37], [10.328, 9.551, 17.501], [7.499, 0.106, 10.146], [9.296, 1.217, 6.139], [9.844, 8.186, 13.077], [2.94, 3.855, 9.656], [4.357, 10.012, 8.898], [9.771, 6.56, 8.123], [8.359, 6.764, 10.094], [6.4, 3.652, 8.09], [5.002, 7.804, 6.046], [8.697, 2.614, 5.563], [0.168, 7.921, 10.486], [8.28, 0.032, 5.589], [8.896, 4.054, 10.936], [6.898, 0.895, 14.903], [3.128, 3.857, 12.322], [8.828, 0.012, 9.092], [7.293, 9.995, 11.671], [1.793, 7.491, 12.556], [6.719, 10.214, 5.994], [3.318, 1.574, 5.735], [5.481, 2.404, 7.519], [7.996, 8.186, 19.335], [0.276, 0.135, 16.361], [8.514, 4.124, 6.12], [10.009, 0.354, 10.078], [6.064, 8.851, 5.369], [7.245, 4.162, 11.066], [6.893, 3.142, 12.28], [1.253, 4.799, 7.83], [3.207, 7.511, 11.765], [6.537, 2.564, 21.84], [6.419, 9.645, 19.305], [8.002, 2.562, 23.232], [0.289, 6.303, 17.7], [5.316, 5.082, 16.116], [1.284, 6.065, 21.843], [1.284, 9.569, 21.839], [1.287, 2.568, 21.849], [9.26, 9.578, 21.642], [4.048, 7.818, 23.598], [10.536, 7.796, 20.097], [1.742, 9.92, 15.953], [0.607, 4.3, 20.022], [6.854, 4.31, 23.662], [4.011, 9.579, 21.643], [3.476, 4.981, 17.2], [3.136, 7.055, 16.671], [4.046, 4.316, 23.609], [5.424, 7.813, 22.133], [8.007, 6.061, 23.231], [1.756, 3.837, 17.485], [1.609, 7.817, 23.651], [9.262, 2.565, 21.65], [5.418, 0.815, 22.132], [4.354, 1.374, 18.31], [9.929, 0.155, 14.99], [7.908, 8.821, 14.921], [10.668, 0.818, 22.134], [5.433, 6.119, 18.301], [1.097, 6.164, 19.503], [3.958, 7.715, 18.555], [6.86, 7.812, 23.658], [1.044, 3.293, 15.75], [1.267, 7.881, 16.836], [8.007, 9.566, 23.228], [0.777, 2.482, 19.054], [5.553, 7.849, 20.01], [0.199, 0.73, 19.974], [2.756, 6.065, 23.228], [6.534, 9.564, 21.843], [2.755, 2.566, 23.237], [9.294, 4.316, 23.606], [2.786, 4.418, 15.158], [1.602, 0.814, 23.661], [6.745, 2.228, 17.97], [5.605, 0.94, 19.967], [2.032, 8.162, 18.698], [4.531, 9.631, 18.377], [9.294, 0.814, 23.607], [2.978, 5.803, 18.998], [2.609, 1.611, 18.962], [7.052, 6.383, 19.459], [6.851, 0.815, 23.657], [9.299, 2.815, 18.79], [4.044, 0.818, 23.605], [1.606, 4.318, 23.663], [10.672, 7.817, 22.13], [7.745, 2.304, 19.75], [9.655, 9.528, 19.512], [10.67, 4.314, 22.137], [1.849, 1.866, 14.62], [9.261, 6.067, 21.646], [9.298, 7.818, 23.599], [4.014, 6.062, 21.646], [2.755, 9.569, 23.227], [4.011, 2.57, 21.651], [5.419, 4.311, 22.137], [6.947, 9.812, 17.377], [6.535, 6.06, 21.846], [6.456, 4.116, 17.621], [4.518, 3.467, 17.98], [6.84, 4.294, 19.708], [10.006, 4.502, 15.532], [8.084, 0.313, 19.654], [7.008, 3.639, 15.109], [0.816, 0.785, 11.074], [3.363, 10.323, 13.607], [0.974, 4.814, 11.207], [6.729, 9.841, 15.702], [4.821, 9.399, 13.394], [5.271, 9.101, 15.053], [0.434, 1.64, 16.943], [2.922, 0.593, 15.109], [5.267, 5.182, 13.641], [9.213, 6.015, 16.156], [10.237, 7.384, 15.587], [0.368, 2.3, 11.831], [9.114, 9.524, 13.918], [3.348, 6.109, 10.981], [5.833, 10.399, 12.322], [0.916, 9.961, 12.188], [3.922, 4.041, 13.844], [7.997, 5.643, 17.71], [6.503, 2.34, 13.924], [4.48, 7.821, 12.714], [4.028, 1.014, 16.349]]}, "run_times": ["melt and quench of 2 cells with the learned potential PET-MAD, 64 runs (168 atoms): 2,478 to 6,967 s each on 4 vCPUs (AMD EPYC, Intel Xeon).", "r²SCAN relaxation, 127 runs (168 atoms): 91 to 1,007 s each on 16 vCPUs (AMD EPYC, Intel Xeon).", "HSE06 single point, 4 runs (168 atoms): 656 to 1,028 s each on 16 vCPUs (AMD EPYC, Intel Xeon)."]}